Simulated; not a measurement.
{"material": "amorphous SiO₂/largely crystalline HfO₂ with an oxide layer of 50% Ca and 50% Pr", "family": "dipole layers between amorphous silica and largely crystalline hafnia", "design": {"dopant": "Pr", "codopant": "Ca", "share": 50}, "added_cations_1e14_per_cm2": {"Ca": 3.63, "Pr": 3.63}, "method": "Learned potentials made this structure. NEP89 quenched the two films, and PET-MAD relaxed them, and then, with every mass set to 25 u, melted the middle of the stack at 5000 K, held it at 3200 K for 4.5 ps, cooled it to 1400 K in 9 ps and then to 100 K, and relaxed it. r²SCAN in our DFT code at 500 eV (PAW, Γ point, dipole correction) then relaxed it for up to 12 steps, towards 0.12 eV/Å. Atoms tagged 0 stayed where the potentials put them, and those tagged 2 moved as one body. The undoped stacks' and crystalline oxides' values were calculated beforehand in our DFT code, with the same PAW files. A threshold shift is the vacuum step of a blank, which is the same stack with a layer of HfO₂, less this stack's. The learned potential is poor for open 4f shells, so it melted La in place of Pr, and only the DFT relaxation tells the two apart. There Pr is trivalent, with its 4f electrons held in the core, so their levels are left out of the gap.", "check_against_measurements": "This method missed its check: for six elements, differences between mean shifts were 0.32 V off, where 0.25 was allowed and predicting no change gives 0.44. That supports a large change's direction, and not its size. The other quantities are unchecked. No measured shift was compared for Ca. No measured shift was compared for Pr.", "limits": "There is no silicon channel, gate metal or fixed charge, and the layer was put at the interface by hand. The potentials have no explicit long-range electrostatics. PET-MAD's energies favour large dipoles more than r²SCAN's do, so it probably exaggerates differences between layers. The slab's free faces can set its gap. The melt's height is fixed by an assumed volume for each oxide, which the added thickness mostly repeats.", "note": "This is one small glass. Its step scatters from glass to glass by 0.6 to 1.2 V, depending on the layer, so only the mean of many is a prediction. A state's shares are as our DFT code divides it among the atoms, and another division would give other shares.", "caution": "Some of these results are doubtful; see the notes after them.", "zero_of_the_shifts": "The blank only adds HfO₂ to HfO₂, which should shift nothing, yet its vacuum step lies 0.26 ± 0.05 V from that of the stack with no layer, for an unknown cause. So the zero of these shifts is unsure by about that much, and those from the blank were mostly more negative than the measured ones.", "threshold_shift_of_all_cells_V": {"mean": -0.807, "standard_error": 0.086, "cells": 125, "mean_from_the_stack_with_no_layer": -0.549}, "r2SCAN": {"vacuum_step_hafnia_less_silica_eV": -1.68, "slab_gap_eV": 3.488, "highest_filled_state_shares": {"O": 0.94, "Si": 0.03, "Hf": 0.0, "Pr": 0.0, "Ca": 0.02}, "lowest_empty_state_shares": {"O": 0.4, "Si": 0.0, "Hf": 0.59, "Pr": 0.0, "Ca": 0.0}, "threshold_shift_V": 0.535, "largest_force_left_eV_per_angstrom": 0.392, "dopants": {"Ca": {"effective_coordination_number": 4.39, "oxygen_bond_angstrom": 2.344, "share_of_its_oxygens_on_Si": 0.81, "share_of_its_oxygens_on_Hf": 0.31}, "Pr": {"effective_coordination_number": 5.37, "oxygen_bond_angstrom": 2.412, "share_of_its_oxygens_on_Si": 0.62, "share_of_its_oxygens_on_Hf": 0.43}}, "Si_O_Si_bridges": 40, "oxygens_on_one_Si": 16, "O_O_bonds": 0}, "structure_from_the_learned_potentials": {"cell_angstrom": [10.5, 10.5, 29.0], "elements": "O O O O O O O O O Si O O Si Si O Si Si Si O O O O O O O Si O O O O O Si O O O O O O O O O O Si Si Si O Si O O O Si O O O Si Si O O Si Si Si O Si O Si Si O O Si O Si Si O Hf O O Hf Hf Hf O O Hf Hf O O O O Hf O O O O Hf Hf Hf Hf Hf O O O O Hf Hf O O O Hf O Hf O O O Hf Hf O O Hf O O Hf O Hf O O O Hf Hf O O O O O O Hf O O O O O O O O O O O O O Pr O Ca O O Ca Pr O Ca Pr Ca O O Pr O", "tags": "011011101101010001010010001001110010000111001101111111010001000001001111211122121221111211221111112221122222122211212222221212211111221222121111111111111111111111", "positions_angstrom": [[2.528, 2.356, 7.844], [1.71, 9.118, 13.059], [10.283, 0.209, 12.025], [9.384, 2.866, 5.571], [5.179, 3.961, 12.686], [1.989, 4.318, 11.698], [10.09, 5.225, 12.662], [5.701, 1.542, 8.229], [4.516, 2.307, 10.524], [1.625, 7.637, 10.029], [9.777, 0.232, 5.84], [0.896, 6.285, 10.56], [1.121, 2.605, 8.618], [9.941, 1.397, 13.078], [4.651, 5.591, 5.301], [5.046, 5.304, 8.455], [5.757, 1.38, 6.616], [0.249, 9.167, 12.238], [10.267, 6.33, 7.656], [7.466, 10.287, 11.595], [6.161, 8.542, 7.958], [0.676, 4.146, 8.461], [4.114, 7.954, 13.385], [8.3, 8.687, 6.289], [2.06, 7.514, 8.442], [2.782, 2.344, 6.225], [3.059, 2.11, 12.492], [6.246, 7.569, 5.515], [6.214, 5.723, 7.423], [9.596, 8.328, 12.907], [0.561, 8.771, 10.628], [1.024, 5.568, 12.006], [2.756, 3.814, 5.537], [6.211, 10.37, 6.142], [7.091, 2.271, 10.516], [10.495, 1.789, 7.776], [9.468, 9.701, 8.295], [2.093, 6.323, 6.132], [4.251, 1.66, 6.003], [5.069, 9.171, 10.232], [1.386, 2.213, 10.19], [7.074, 7.445, 10.325], [6.706, 8.83, 6.461], [8.045, 3.649, 6.157], [2.748, 7.855, 12.64], [1.861, 6.519, 13.077], [3.29, 5.213, 6.12], [9.488, 3.788, 14.878], [10.124, 0.937, 14.601], [4.84, 6.59, 9.398], [4.612, 2.566, 12.146], [5.78, 4.105, 9.291], [5.715, 1.381, 12.632], [7.818, 5.638, 13.72], [1.117, 7.121, 7.17], [7.208, 1.311, 11.858], [1.428, 1.684, 5.576], [7.371, 4.934, 5.329], [9.78, 4.975, 8.422], [1.75, 2.728, 11.687], [6.162, 5.963, 5.818], [6.855, 2.518, 6.18], [9.676, 9.382, 6.724], [8.59, 4.231, 7.597], [10.389, 1.69, 6.144], [5.758, 7.991, 9.454], [3.717, 4.89, 7.65], [0.492, 8.458, 6.479], [5.415, 8.714, 16.198], [9.1, 5.164, 9.87], [5.769, 2.484, 9.531], [9.341, 5.231, 14.188], [3.523, 9.138, 23.699], [3.494, 4.37, 18.131], [8.768, 5.554, 18.117], [2.887, 7.837, 11.022], [1.774, 2.737, 23.269], [1.775, 7.986, 23.266], [10.485, 4.318, 18.466], [7.026, 6.697, 23.635], [3.442, 2.868, 19.763], [3.523, 5.322, 22.168], [5.274, 7.985, 23.267], [3.414, 0.346, 20.0], [0.017, 2.867, 19.876], [1.697, 3.215, 17.956], [7.004, 5.598, 20.026], [0.028, 0.073, 22.168], [0.032, 5.581, 20.066], [7.008, 8.133, 19.754], [0.022, 3.888, 23.692], [5.273, 9.453, 21.879], [1.763, 1.736, 19.499], [5.202, 1.829, 19.561], [5.322, 6.948, 19.553], [0.026, 9.47, 18.162], [6.975, 4.343, 18.223], [8.733, 8.363, 17.916], [0.025, 6.698, 23.635], [3.525, 1.448, 23.641], [1.775, 4.202, 21.877], [7.101, 9.652, 18.34], [3.543, 9.619, 18.348], [8.776, 9.456, 21.875], [1.776, 1.475, 21.687], [8.777, 6.727, 21.681], [8.774, 2.735, 23.262], [0.025, 9.14, 23.693], [8.81, 1.687, 19.55], [7.021, 3.886, 23.688], [5.271, 1.474, 21.681], [7.025, 1.446, 23.632], [8.743, 6.976, 19.542], [1.8, 6.998, 19.586], [5.274, 6.724, 21.684], [8.791, 0.412, 17.907], [5.272, 2.736, 23.262], [8.774, 4.205, 21.874], [8.78, 1.477, 21.679], [0.024, 5.321, 22.167], [1.777, 6.724, 21.684], [7.024, 0.07, 22.166], [1.824, 0.371, 17.853], [3.524, 3.889, 23.695], [0.04, 0.314, 19.901], [7.023, 5.322, 22.167], [3.524, 0.071, 22.172], [0.268, 9.036, 16.144], [5.278, 0.346, 18.223], [5.379, 5.666, 18.012], [3.469, 5.589, 19.863], [5.344, 8.35, 17.855], [1.777, 9.45, 21.875], [8.776, 7.988, 23.263], [3.886, 9.358, 16.113], [3.524, 6.697, 23.639], [0.024, 1.447, 23.639], [5.272, 4.203, 21.872], [3.615, 8.136, 19.771], [7.025, 9.138, 23.692], [7.166, 0.333, 20.019], [8.382, 1.941, 12.834], [5.129, 3.166, 17.981], [0.029, 8.084, 19.68], [1.91, 8.311, 17.974], [6.735, 9.713, 16.184], [8.915, 3.043, 17.89], [1.729, 6.873, 15.93], [1.476, 5.759, 17.971], [1.657, 0.046, 15.413], [3.409, 5.151, 16.184], [0.498, 2.529, 12.673], [8.823, 8.254, 15.179], [5.468, 5.242, 14.952], [5.881, 7.433, 15.371], [8.7, 9.101, 10.109], [8.31, 2.172, 15.817], [5.512, 9.358, 12.261], [7.041, 2.84, 19.634], [6.927, 3.993, 16.199], [7.512, 5.365, 11.297], [10.078, 6.339, 15.134]]}, "structure_after_r2SCAN": {"cell_angstrom": [10.5, 10.5, 29.0], "elements": "O O O O O O O O O Si O O Si Si O Si Si Si O O O O O O O Si O O O O O Si O O O O O O O O O O Si Si Si O Si O O O Si O O O Si Si O O Si Si Si O Si O Si Si O O Si O Si Si O Hf O O Hf Hf Hf O O Hf Hf O O O O Hf O O O O Hf Hf Hf Hf Hf O O O O Hf Hf O O O Hf O Hf O O O Hf Hf O O Hf O O Hf O Hf O O O Hf Hf O O O O O O Hf O O O O O O O O O O O O O Pr O Ca O O Ca Pr O Ca Pr Ca O O Pr O", "tags": "011011101101010001010010001001110010000111001101111111010001000001001111211122121221111211221111112221122222122211212222221212211111221222121111111111111111111111", "positions_angstrom": [[2.528, 2.356, 7.844], [1.734, 9.126, 12.93], [10.35, 0.352, 11.931], [9.384, 2.866, 5.571], [5.174, 4.178, 12.48], [1.859, 4.452, 11.472], [9.9, 5.237, 12.462], [5.701, 1.542, 8.229], [4.481, 2.33, 10.514], [1.584, 7.727, 9.961], [9.777, 0.232, 5.84], [0.686, 6.47, 10.453], [1.121, 2.605, 8.618], [9.92, 1.526, 12.968], [4.651, 5.591, 5.301], [5.046, 5.304, 8.455], [5.757, 1.38, 6.616], [0.303, 9.299, 12.056], [10.267, 6.33, 7.656], [7.369, 10.299, 11.697], [6.161, 8.542, 7.958], [0.676, 4.146, 8.461], [3.967, 7.639, 13.352], [8.3, 8.687, 6.289], [2.06, 7.514, 8.442], [2.782, 2.344, 6.225], [3.044, 2.355, 12.507], [6.246, 7.569, 5.515], [6.214, 5.723, 7.423], [9.582, 8.437, 12.564], [0.674, 8.995, 10.466], [0.814, 5.632, 11.822], [2.756, 3.814, 5.537], [6.211, 10.37, 6.142], [7.056, 2.232, 10.473], [10.495, 1.789, 7.776], [9.468, 9.701, 8.295], [2.093, 6.323, 6.132], [4.251, 1.66, 6.003], [4.986, 9.172, 10.251], [1.399, 2.208, 10.18], [6.977, 7.524, 10.438], [6.706, 8.83, 6.461], [8.045, 3.649, 6.157], [2.665, 7.777, 12.522], [1.625, 6.562, 12.935], [3.29, 5.213, 6.12], [9.35, 3.857, 14.659], [10.031, 1.041, 14.474], [4.853, 6.583, 9.4], [4.601, 2.726, 12.108], [5.775, 4.1, 9.282], [5.712, 1.622, 12.693], [7.678, 5.77, 13.506], [1.117, 7.121, 7.17], [7.117, 1.341, 11.866], [1.428, 1.684, 5.576], [7.371, 4.934, 5.329], [9.78, 4.975, 8.422], [1.733, 2.855, 11.634], [6.162, 5.963, 5.818], [6.855, 2.518, 6.18], [9.676, 9.382, 6.724], [8.59, 4.231, 7.597], [10.389, 1.69, 6.144], [5.701, 8.026, 9.451], [3.717, 4.89, 7.65], [0.492, 8.458, 6.479], [5.424, 9.15, 15.574], [9.078, 5.13, 9.843], [5.734, 2.477, 9.521], [9.182, 5.284, 13.99], [3.423, 9.304, 23.107], [3.284, 4.513, 17.56], [8.656, 5.733, 17.527], [2.871, 7.752, 10.936], [1.674, 2.904, 22.676], [1.675, 8.153, 22.674], [10.346, 4.472, 17.872], [6.926, 6.863, 23.043], [3.263, 3.044, 19.225], [3.423, 5.489, 21.576], [5.174, 8.152, 22.675], [3.294, 0.511, 19.422], [-0.092, 3.045, 19.3], [1.556, 3.343, 17.357], [6.89, 5.756, 19.44], [-0.072, 0.239, 21.576], [-0.093, 5.742, 19.473], [6.909, 8.298, 19.165], [-0.078, 4.054, 23.1], [5.173, 9.619, 21.287], [1.628, 1.886, 18.922], [5.043, 2.046, 19.018], [5.265, 7.101, 18.917], [-0.058, 9.641, 17.577], [6.884, 4.472, 17.65], [8.624, 8.548, 17.321], [-0.075, 6.865, 23.043], [3.426, 1.614, 23.049], [1.675, 4.368, 21.285], [7.025, 9.855, 17.808], [3.488, 9.805, 17.773], [8.676, 9.623, 21.283], [1.676, 1.641, 21.095], [8.678, 6.894, 21.088], [8.674, 2.902, 22.669], [-0.075, 9.306, 23.1], [8.697, 1.871, 19.004], [6.921, 4.052, 23.096], [5.171, 1.64, 21.089], [6.925, 1.613, 23.04], [8.651, 7.137, 18.945], [1.738, 7.173, 19.004], [5.174, 6.891, 21.091], [8.712, 0.598, 17.353], [5.172, 2.902, 22.67], [8.674, 4.371, 21.281], [8.68, 1.643, 21.087], [-0.076, 5.488, 21.574], [1.677, 6.89, 21.091], [6.924, 0.236, 21.574], [1.74, 0.519, 17.288], [3.424, 4.055, 23.102], [-0.054, 0.479, 19.331], [6.923, 5.488, 21.574], [3.424, 0.237, 21.58], [0.23, 9.158, 15.62], [5.19, 0.554, 17.717], [5.425, 5.944, 17.279], [3.422, 5.77, 19.242], [5.32, 8.59, 17.169], [1.677, 9.617, 21.283], [8.676, 8.155, 22.671], [3.879, 9.72, 15.497], [3.424, 6.863, 23.046], [-0.075, 1.613, 23.046], [5.172, 4.369, 21.28], [3.595, 8.309, 19.162], [6.925, 9.304, 23.1], [7.107, 0.48, 19.465], [8.355, 2.014, 12.721], [4.978, 3.414, 17.504], [-0.051, 8.237, 19.056], [1.88, 8.469, 17.408], [6.675, 10.231, 15.679], [8.73, 3.219, 17.399], [1.565, 7.034, 15.434], [1.387, 5.89, 17.449], [1.694, 0.249, 14.969], [3.294, 5.312, 15.679], [0.494, 2.661, 12.634], [8.708, 8.383, 14.784], [5.378, 5.613, 14.657], [6.089, 8.014, 14.63], [8.672, 9.139, 10.14], [8.058, 2.131, 15.413], [5.755, 8.848, 12.239], [6.901, 2.985, 19.099], [6.728, 4.036, 15.685], [7.389, 5.325, 11.19], [9.912, 6.429, 14.882]]}, "notes_on_the_results": {"known_limit": "Where our DFT code holds a lanthanide's 4f shell in the core, it uses pslibrary's PAW files with an added f projector. That projector was set by agreement with VASP, so a repeat in VASP isn't wholly independent. "}, "run_times": ["melt and quench of 2 cells with the learned potential PET-MAD, 64 runs (162 atoms): 2,072 to 5,404 s each on 4 vCPUs (AMD EPYC, Intel Xeon).", "r²SCAN relaxation in our DFT code, 126 runs (162 atoms): 146 to 1,388 s each on 16 vCPUs (AMD EPYC, Intel Xeon).", "HSE06 single point in our DFT code, 4 runs (162 atoms): 453 to 1,267 s each on 16 vCPUs (AMD EPYC, Intel Xeon)."]}